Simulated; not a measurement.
{"series": "X–H + H′₂ → X–H′ + HH′ (X is the site's own atom), at the dangling bond that H106 leaves in a stack of SiO₂ on Si(001) (model 3), and in stacks of the same bonding, by the channel's share of Ge", "what_changes": "the channel's share of Ge", "about": "These values are gathered from the members' own records, and the series may have further members that aren't given here. A pair of members is compared in the methods that have both. The methods disagree on it if two put it in opposite orders, each by more than any stated margin, and it's otherwise too close to tell if one is within that margin. Signs are counted likewise. A percentage is null where the mean size is within the margin. Agreement between methods doesn't show that they're right.", "quantities": [{"quantity": "the barrier from the start, in eV", "methods_and_checks": [{"for": ["0%: a dangling bond on Si, backed by three Si (a centre of the Pb family), with Si"], "about": "Plane-wave PAW DFT, with waves that fade out about a cutoff of 510 eV and end at 561, the one k-point (¼, ¼, ¼) and 0.01 eV of Gaussian smearing. A learned potential proposed each route, and r²SCAN and HSE06 each relaxed its ends and its elastic band, unless a member's note says otherwise. The other hybrids are single points on HSE06's path, and the other functionals on r²SCAN's. Each member has its own lowest route, so the partner atoms can differ, as well as what the series changes. A route has a start and an end. Each is this route's own local minimum, with the reactants or the products side by side, and their lowest form can lie well under it. Against 10 measured activation energies of H₂'s reaction with dangling bonds and of the H's loss, with zero-point terms, HSE06 was 0.35 eV off on average (16% of their size). That missed our marks, but beat predicting no change between like cases. The others' mean misses were: HISS 0.36 eV (17%), r²SCAN 0.39 eV (18%). At the Si and Ge of a channel, its barriers counted from H₂ in the gas were on average 0.33 eV too low (21%), and its energies to free an H atom 0.48 eV too high (18%). Some of the measured barriers count from H₂ dissolved in the oxide, which could move that first error by 0.1 eV (6%) either way. Those are all in Si, SiGe, SiC or SiO₂, and no other material's, passivant's or step's energy was checked. On SiO₂ on Si(001) (model 3): The disorder of so small a cell leaves a built-in field of about 0.5 V/nm in the film, in HSE06, which shifts its levels with depth."}, {"for": ["25%: a dangling bond on Si, backed by two Si and one Ge (a centre of the Pb family), with Si₀.₇₅Ge₀.₂₅"], "about": "Plane-wave PAW DFT, with waves that fade out about a cutoff of 510 eV and end at 561, the one k-point (¼, ¼, ¼) and 0.01 eV of Gaussian smearing. A learned potential proposed each route, and r²SCAN and HSE06 each relaxed its ends and its elastic band, unless a member's note says otherwise. The other hybrids are single points on HSE06's path, and the other functionals on r²SCAN's. Each member has its own lowest route, so the partner atoms can differ, as well as what the series changes. A route has a start and an end. Each is this route's own local minimum, with the reactants or the products side by side, and their lowest form can lie well under it. Against 10 measured activation energies of H₂'s reaction with dangling bonds and of the H's loss, with zero-point terms, HSE06 was 0.35 eV off on average (16% of their size). That missed our marks, but beat predicting no change between like cases. The others' mean misses were: HISS 0.36 eV (17%), r²SCAN 0.39 eV (18%). At the Si and Ge of a channel, its barriers counted from H₂ in the gas were on average 0.33 eV too low (21%), and its energies to free an H atom 0.48 eV too high (18%). Some of the measured barriers count from H₂ dissolved in the oxide, which could move that first error by 0.1 eV (6%) either way. Those are all in Si, SiGe, SiC or SiO₂, and no other material's, passivant's or step's energy was checked. On SiO₂ on strained Si₀.₇₅Ge₀.₂₅(001): The disorder of so small a cell leaves a built-in field of about 0.5 V/nm in the film, in HSE06, which shifts its levels with depth. The alloy's order has two planes of pure Si and two of half Ge in turn, which a trend with depth will follow. The three planes beside interface 2 have no Ge."}, {"for": ["50%: a dangling bond on Si, backed by two Si and one Ge (a centre of the Pb family), with Si₀.₅Ge₀.₅"], "about": "Plane-wave PAW DFT, with waves that fade out about a cutoff of 510 eV and end at 561, the one k-point (¼, ¼, ¼) and 0.01 eV of Gaussian smearing. A learned potential proposed each route, and r²SCAN and HSE06 each relaxed its ends and its elastic band, unless a member's note says otherwise. The other hybrids are single points on HSE06's path, and the other functionals on r²SCAN's. Each member has its own lowest route, so the partner atoms can differ, as well as what the series changes. A route has a start and an end. Each is this route's own local minimum, with the reactants or the products side by side, and their lowest form can lie well under it. Against 10 measured activation energies of H₂'s reaction with dangling bonds and of the H's loss, with zero-point terms, HSE06 was 0.35 eV off on average (16% of their size). That missed our marks, but beat predicting no change between like cases. The others' mean misses were: HISS 0.36 eV (17%), r²SCAN 0.39 eV (18%). At the Si and Ge of a channel, its barriers counted from H₂ in the gas were on average 0.33 eV too low (21%), and its energies to free an H atom 0.48 eV too high (18%). Some of the measured barriers count from H₂ dissolved in the oxide, which could move that first error by 0.1 eV (6%) either way. Those are all in Si, SiGe, SiC or SiO₂, and no other material's, passivant's or step's energy was checked. On SiO₂ on strained Si₀.₅Ge₀.₅(001): The disorder of so small a cell leaves a built-in field of about 0.5 V/nm in the film, in HSE06, which shifts its levels with depth."}], "members": [{"member": "0%: a dangling bond on Si, backed by three Si (a centre of the Pb family), with Si", "HSE06": 2.59, "HISS": 2.79, "r²SCAN": 2.57, "r²SCAN+rVV10": 2.56, "RPBE": 2.48}, {"member": "25%: a dangling bond on Si, backed by two Si and one Ge (a centre of the Pb family), with Si₀.₇₅Ge₀.₂₅", "HSE06": 2.52, "HISS": 2.71, "r²SCAN": 2.5, "r²SCAN+rVV10": 2.49, "RPBE": 2.41}, {"member": "50%: a dangling bond on Si, backed by two Si and one Ge (a centre of the Pb family), with Si₀.₅Ge₀.₅", "note": "In r²SCAN another route's end, with the products placed otherwise, lies 0.09 eV under this one's, so the barrier from there is that much higher.", "HSE06": 2.5, "HISS": 2.69, "r²SCAN": 2.48, "r²SCAN+rVV10": 2.47, "RPBE": 2.39}], "agreement": {"margin": 0.05, "all methods": {"on_each_member's_sign": {"agree": 3, "disagree": 0}, "on_each_pair's_order": {"agree": 2, "disagree": 0, "too_close_to_tell": 1}}, "HISS against HSE06": {"on_each_member's_sign": {"agree": 3, "disagree": 0}, "on_each_pair's_order": {"agree": 2, "disagree": 0, "too_close_to_tell": 1}, "mean_difference": 0.193, "mean_absolute_difference_as_percent_of_the_mean_size": 7.6, "mean_absolute_difference_in_changes_between_members_as_percent_of_their_mean_size": 11.1}, "r²SCAN against HSE06": {"on_each_member's_sign": {"agree": 3, "disagree": 0}, "on_each_pair's_order": {"agree": 2, "disagree": 0, "too_close_to_tell": 1}, "mean_difference": -0.02, "mean_absolute_difference_as_percent_of_the_mean_size": 0.8, "mean_absolute_difference_in_changes_between_members_as_percent_of_their_mean_size": 0.0}, "r²SCAN+rVV10 against HSE06": {"on_each_member's_sign": {"agree": 3, "disagree": 0}, "on_each_pair's_order": {"agree": 2, "disagree": 0, "too_close_to_tell": 1}, "mean_difference": -0.03, "mean_absolute_difference_as_percent_of_the_mean_size": 1.2, "mean_absolute_difference_in_changes_between_members_as_percent_of_their_mean_size": 0.0}, "RPBE against HSE06": {"on_each_member's_sign": {"agree": 3, "disagree": 0}, "on_each_pair's_order": {"agree": 2, "disagree": 0, "too_close_to_tell": 1}, "mean_difference": -0.11, "mean_absolute_difference_as_percent_of_the_mean_size": 4.3, "mean_absolute_difference_in_changes_between_members_as_percent_of_their_mean_size": 0.0}}}, {"quantity": "the reverse barrier, in eV", "methods_and_checks": [{"for": ["0%: a dangling bond on Si, backed by three Si (a centre of the Pb family), with Si"], "about": "Plane-wave PAW DFT, with waves that fade out about a cutoff of 510 eV and end at 561, the one k-point (¼, ¼, ¼) and 0.01 eV of Gaussian smearing. A learned potential proposed each route, and r²SCAN and HSE06 each relaxed its ends and its elastic band, unless a member's note says otherwise. The other hybrids are single points on HSE06's path, and the other functionals on r²SCAN's. Each member has its own lowest route, so the partner atoms can differ, as well as what the series changes. A route has a start and an end. Each is this route's own local minimum, with the reactants or the products side by side, and their lowest form can lie well under it. Against 10 measured activation energies of H₂'s reaction with dangling bonds and of the H's loss, with zero-point terms, HSE06 was 0.35 eV off on average (16% of their size). That missed our marks, but beat predicting no change between like cases. The others' mean misses were: HISS 0.36 eV (17%), r²SCAN 0.39 eV (18%). At the Si and Ge of a channel, its barriers counted from H₂ in the gas were on average 0.33 eV too low (21%), and its energies to free an H atom 0.48 eV too high (18%). Some of the measured barriers count from H₂ dissolved in the oxide, which could move that first error by 0.1 eV (6%) either way. Those are all in Si, SiGe, SiC or SiO₂, and no other material's, passivant's or step's energy was checked. On SiO₂ on Si(001) (model 3): The disorder of so small a cell leaves a built-in field of about 0.5 V/nm in the film, in HSE06, which shifts its levels with depth."}, {"for": ["25%: a dangling bond on Si, backed by two Si and one Ge (a centre of the Pb family), with Si₀.₇₅Ge₀.₂₅"], "about": "Plane-wave PAW DFT, with waves that fade out about a cutoff of 510 eV and end at 561, the one k-point (¼, ¼, ¼) and 0.01 eV of Gaussian smearing. A learned potential proposed each route, and r²SCAN and HSE06 each relaxed its ends and its elastic band, unless a member's note says otherwise. The other hybrids are single points on HSE06's path, and the other functionals on r²SCAN's. Each member has its own lowest route, so the partner atoms can differ, as well as what the series changes. A route has a start and an end. Each is this route's own local minimum, with the reactants or the products side by side, and their lowest form can lie well under it. Against 10 measured activation energies of H₂'s reaction with dangling bonds and of the H's loss, with zero-point terms, HSE06 was 0.35 eV off on average (16% of their size). That missed our marks, but beat predicting no change between like cases. The others' mean misses were: HISS 0.36 eV (17%), r²SCAN 0.39 eV (18%). At the Si and Ge of a channel, its barriers counted from H₂ in the gas were on average 0.33 eV too low (21%), and its energies to free an H atom 0.48 eV too high (18%). Some of the measured barriers count from H₂ dissolved in the oxide, which could move that first error by 0.1 eV (6%) either way. Those are all in Si, SiGe, SiC or SiO₂, and no other material's, passivant's or step's energy was checked. On SiO₂ on strained Si₀.₇₅Ge₀.₂₅(001): The disorder of so small a cell leaves a built-in field of about 0.5 V/nm in the film, in HSE06, which shifts its levels with depth. The alloy's order has two planes of pure Si and two of half Ge in turn, which a trend with depth will follow. The three planes beside interface 2 have no Ge."}, {"for": ["50%: a dangling bond on Si, backed by two Si and one Ge (a centre of the Pb family), with Si₀.₅Ge₀.₅"], "about": "Plane-wave PAW DFT, with waves that fade out about a cutoff of 510 eV and end at 561, the one k-point (¼, ¼, ¼) and 0.01 eV of Gaussian smearing. A learned potential proposed each route, and r²SCAN and HSE06 each relaxed its ends and its elastic band, unless a member's note says otherwise. The other hybrids are single points on HSE06's path, and the other functionals on r²SCAN's. Each member has its own lowest route, so the partner atoms can differ, as well as what the series changes. A route has a start and an end. Each is this route's own local minimum, with the reactants or the products side by side, and their lowest form can lie well under it. Against 10 measured activation energies of H₂'s reaction with dangling bonds and of the H's loss, with zero-point terms, HSE06 was 0.35 eV off on average (16% of their size). That missed our marks, but beat predicting no change between like cases. The others' mean misses were: HISS 0.36 eV (17%), r²SCAN 0.39 eV (18%). At the Si and Ge of a channel, its barriers counted from H₂ in the gas were on average 0.33 eV too low (21%), and its energies to free an H atom 0.48 eV too high (18%). Some of the measured barriers count from H₂ dissolved in the oxide, which could move that first error by 0.1 eV (6%) either way. Those are all in Si, SiGe, SiC or SiO₂, and no other material's, passivant's or step's energy was checked. On SiO₂ on strained Si₀.₅Ge₀.₅(001): The disorder of so small a cell leaves a built-in field of about 0.5 V/nm in the film, in HSE06, which shifts its levels with depth."}], "members": [{"member": "0%: a dangling bond on Si, backed by three Si (a centre of the Pb family), with Si", "HSE06": 2.46, "HISS": 2.66, "r²SCAN": 2.44, "r²SCAN+rVV10": 2.44, "RPBE": 2.3}, {"member": "25%: a dangling bond on Si, backed by two Si and one Ge (a centre of the Pb family), with Si₀.₇₅Ge₀.₂₅", "HSE06": 2.42, "HISS": 2.61, "r²SCAN": 2.4, "r²SCAN+rVV10": 2.4, "RPBE": 2.27}, {"member": "50%: a dangling bond on Si, backed by two Si and one Ge (a centre of the Pb family), with Si₀.₅Ge₀.₅", "note": "In r²SCAN another route's end, with the products placed otherwise, lies 0.09 eV under this one's, so the barrier from there is that much higher.", "HSE06": 2.4, "HISS": 2.6, "r²SCAN": 2.39, "r²SCAN+rVV10": 2.38, "RPBE": 2.26}], "agreement": {"margin": 0.05, "all methods": {"on_each_member's_sign": {"agree": 3, "disagree": 0}, "on_each_pair's_order": {"agree": 0, "disagree": 0, "too_close_to_tell": 3}}, "HISS against HSE06": {"on_each_member's_sign": {"agree": 3, "disagree": 0}, "on_each_pair's_order": {"agree": 1, "disagree": 0, "too_close_to_tell": 2}, "mean_difference": 0.197, "mean_absolute_difference_as_percent_of_the_mean_size": 8.1, "mean_absolute_difference_in_changes_between_members_as_percent_of_their_mean_size": null}, "r²SCAN against HSE06": {"on_each_member's_sign": {"agree": 3, "disagree": 0}, "on_each_pair's_order": {"agree": 0, "disagree": 0, "too_close_to_tell": 3}, "mean_difference": -0.0167, "mean_absolute_difference_as_percent_of_the_mean_size": 0.7, "mean_absolute_difference_in_changes_between_members_as_percent_of_their_mean_size": null}, "r²SCAN+rVV10 against HSE06": {"on_each_member's_sign": {"agree": 3, "disagree": 0}, "on_each_pair's_order": {"agree": 1, "disagree": 0, "too_close_to_tell": 2}, "mean_difference": -0.02, "mean_absolute_difference_as_percent_of_the_mean_size": 0.8, "mean_absolute_difference_in_changes_between_members_as_percent_of_their_mean_size": null}, "RPBE against HSE06": {"on_each_member's_sign": {"agree": 3, "disagree": 0}, "on_each_pair's_order": {"agree": 0, "disagree": 0, "too_close_to_tell": 3}, "mean_difference": -0.15, "mean_absolute_difference_as_percent_of_the_mean_size": 6.2, "mean_absolute_difference_in_changes_between_members_as_percent_of_their_mean_size": null}}}, {"quantity": "the reaction energy, in eV", "methods_and_checks": [{"for": ["0%: a dangling bond on Si, backed by three Si (a centre of the Pb family), with Si"], "about": "Plane-wave PAW DFT, with waves that fade out about a cutoff of 510 eV and end at 561, the one k-point (¼, ¼, ¼) and 0.01 eV of Gaussian smearing. A learned potential proposed each route, and r²SCAN and HSE06 each relaxed its ends and its elastic band, unless a member's note says otherwise. The other hybrids are single points on HSE06's path, and the other functionals on r²SCAN's. Each member has its own lowest route, so the partner atoms can differ, as well as what the series changes. A route has a start and an end. Each is this route's own local minimum, with the reactants or the products side by side, and their lowest form can lie well under it. Against 10 measured activation energies of H₂'s reaction with dangling bonds and of the H's loss, with zero-point terms, HSE06 was 0.35 eV off on average (16% of their size). That missed our marks, but beat predicting no change between like cases. The others' mean misses were: HISS 0.36 eV (17%), r²SCAN 0.39 eV (18%). At the Si and Ge of a channel, its barriers counted from H₂ in the gas were on average 0.33 eV too low (21%), and its energies to free an H atom 0.48 eV too high (18%). Some of the measured barriers count from H₂ dissolved in the oxide, which could move that first error by 0.1 eV (6%) either way. Those are all in Si, SiGe, SiC or SiO₂, and no other material's, passivant's or step's energy was checked. On SiO₂ on Si(001) (model 3): The disorder of so small a cell leaves a built-in field of about 0.5 V/nm in the film, in HSE06, which shifts its levels with depth."}, {"for": ["25%: a dangling bond on Si, backed by two Si and one Ge (a centre of the Pb family), with Si₀.₇₅Ge₀.₂₅"], "about": "Plane-wave PAW DFT, with waves that fade out about a cutoff of 510 eV and end at 561, the one k-point (¼, ¼, ¼) and 0.01 eV of Gaussian smearing. A learned potential proposed each route, and r²SCAN and HSE06 each relaxed its ends and its elastic band, unless a member's note says otherwise. The other hybrids are single points on HSE06's path, and the other functionals on r²SCAN's. Each member has its own lowest route, so the partner atoms can differ, as well as what the series changes. A route has a start and an end. Each is this route's own local minimum, with the reactants or the products side by side, and their lowest form can lie well under it. Against 10 measured activation energies of H₂'s reaction with dangling bonds and of the H's loss, with zero-point terms, HSE06 was 0.35 eV off on average (16% of their size). That missed our marks, but beat predicting no change between like cases. The others' mean misses were: HISS 0.36 eV (17%), r²SCAN 0.39 eV (18%). At the Si and Ge of a channel, its barriers counted from H₂ in the gas were on average 0.33 eV too low (21%), and its energies to free an H atom 0.48 eV too high (18%). Some of the measured barriers count from H₂ dissolved in the oxide, which could move that first error by 0.1 eV (6%) either way. Those are all in Si, SiGe, SiC or SiO₂, and no other material's, passivant's or step's energy was checked. On SiO₂ on strained Si₀.₇₅Ge₀.₂₅(001): The disorder of so small a cell leaves a built-in field of about 0.5 V/nm in the film, in HSE06, which shifts its levels with depth. The alloy's order has two planes of pure Si and two of half Ge in turn, which a trend with depth will follow. The three planes beside interface 2 have no Ge."}, {"for": ["50%: a dangling bond on Si, backed by two Si and one Ge (a centre of the Pb family), with Si₀.₅Ge₀.₅"], "about": "Plane-wave PAW DFT, with waves that fade out about a cutoff of 510 eV and end at 561, the one k-point (¼, ¼, ¼) and 0.01 eV of Gaussian smearing. A learned potential proposed each route, and r²SCAN and HSE06 each relaxed its ends and its elastic band, unless a member's note says otherwise. The other hybrids are single points on HSE06's path, and the other functionals on r²SCAN's. Each member has its own lowest route, so the partner atoms can differ, as well as what the series changes. A route has a start and an end. Each is this route's own local minimum, with the reactants or the products side by side, and their lowest form can lie well under it. Against 10 measured activation energies of H₂'s reaction with dangling bonds and of the H's loss, with zero-point terms, HSE06 was 0.35 eV off on average (16% of their size). That missed our marks, but beat predicting no change between like cases. The others' mean misses were: HISS 0.36 eV (17%), r²SCAN 0.39 eV (18%). At the Si and Ge of a channel, its barriers counted from H₂ in the gas were on average 0.33 eV too low (21%), and its energies to free an H atom 0.48 eV too high (18%). Some of the measured barriers count from H₂ dissolved in the oxide, which could move that first error by 0.1 eV (6%) either way. Those are all in Si, SiGe, SiC or SiO₂, and no other material's, passivant's or step's energy was checked. On SiO₂ on strained Si₀.₅Ge₀.₅(001): The disorder of so small a cell leaves a built-in field of about 0.5 V/nm in the film, in HSE06, which shifts its levels with depth."}], "members": [{"member": "0%: a dangling bond on Si, backed by three Si (a centre of the Pb family), with Si", "HSE06": 0.14, "HISS": 0.12, "r²SCAN": 0.13, "r²SCAN+rVV10": 0.12, "RPBE": 0.18}, {"member": "25%: a dangling bond on Si, backed by two Si and one Ge (a centre of the Pb family), with Si₀.₇₅Ge₀.₂₅", "HSE06": 0.1, "HISS": 0.1, "r²SCAN": 0.1, "r²SCAN+rVV10": 0.09, "RPBE": 0.13}, {"member": "50%: a dangling bond on Si, backed by two Si and one Ge (a centre of the Pb family), with Si₀.₅Ge₀.₅", "note": "In r²SCAN another route's end, with the products placed otherwise, lies 0.09 eV under this one's, so the barrier from there is that much higher.", "HSE06": 0.1, "HISS": 0.1, "r²SCAN": 0.09, "r²SCAN+rVV10": 0.09, "RPBE": 0.13}], "agreement": {"margin": 0.05, "all methods": {"on_each_member's_sign": {"agree": 3, "disagree": 0}, "on_each_pair's_order": {"agree": 0, "disagree": 0, "too_close_to_tell": 3}}, "HISS against HSE06": {"on_each_member's_sign": {"agree": 3, "disagree": 0}, "on_each_pair's_order": {"agree": 0, "disagree": 0, "too_close_to_tell": 3}, "mean_difference": -0.00667, "mean_absolute_difference_as_percent_of_the_mean_size": 5.9, "mean_absolute_difference_in_changes_between_members_as_percent_of_their_mean_size": null}, "r²SCAN against HSE06": {"on_each_member's_sign": {"agree": 3, "disagree": 0}, "on_each_pair's_order": {"agree": 0, "disagree": 0, "too_close_to_tell": 3}, "mean_difference": -0.00667, "mean_absolute_difference_as_percent_of_the_mean_size": 5.9, "mean_absolute_difference_in_changes_between_members_as_percent_of_their_mean_size": null}, "r²SCAN+rVV10 against HSE06": {"on_each_member's_sign": {"agree": 3, "disagree": 0}, "on_each_pair's_order": {"agree": 0, "disagree": 0, "too_close_to_tell": 3}, "mean_difference": -0.0133, "mean_absolute_difference_as_percent_of_the_mean_size": 11.8, "mean_absolute_difference_in_changes_between_members_as_percent_of_their_mean_size": null}, "RPBE against HSE06": {"on_each_member's_sign": {"agree": 3, "disagree": 0}, "on_each_pair's_order": {"agree": 0, "disagree": 0, "too_close_to_tell": 3}, "mean_difference": 0.0333, "mean_absolute_difference_as_percent_of_the_mean_size": 29.4, "mean_absolute_difference_in_changes_between_members_as_percent_of_their_mean_size": null}}}, {"quantity": "the top's height over the separated reactants, with the site neutral, any molecule in the gas and any carrier at the band edge of the material that each member names, in eV", "methods_and_checks": [{"for": ["0%: a dangling bond on Si, backed by three Si (a centre of the Pb family), with Si"], "about": "Plane-wave PAW DFT, with waves that fade out about a cutoff of 510 eV and end at 561, the one k-point (¼, ¼, ¼) and 0.01 eV of Gaussian smearing. A learned potential proposed each route, and r²SCAN and HSE06 each relaxed its ends and its elastic band, unless a member's note says otherwise. The other hybrids are single points on HSE06's path, and the other functionals on r²SCAN's. Each member has its own lowest route, so the partner atoms can differ, as well as what the series changes. A route has a start and an end. Each is this route's own local minimum, with the reactants or the products side by side, and their lowest form can lie well under it. Against 10 measured activation energies of H₂'s reaction with dangling bonds and of the H's loss, with zero-point terms, HSE06 was 0.35 eV off on average (16% of their size). That missed our marks, but beat predicting no change between like cases. The others' mean misses were: HISS 0.36 eV (17%), r²SCAN 0.39 eV (18%). At the Si and Ge of a channel, its barriers counted from H₂ in the gas were on average 0.33 eV too low (21%), and its energies to free an H atom 0.48 eV too high (18%). Some of the measured barriers count from H₂ dissolved in the oxide, which could move that first error by 0.1 eV (6%) either way. Those are all in Si, SiGe, SiC or SiO₂, and no other material's, passivant's or step's energy was checked. On SiO₂ on Si(001) (model 3): The disorder of so small a cell leaves a built-in field of about 0.5 V/nm in the film, in HSE06, which shifts its levels with depth."}, {"for": ["25%: a dangling bond on Si, backed by two Si and one Ge (a centre of the Pb family), with Si₀.₇₅Ge₀.₂₅"], "about": "Plane-wave PAW DFT, with waves that fade out about a cutoff of 510 eV and end at 561, the one k-point (¼, ¼, ¼) and 0.01 eV of Gaussian smearing. A learned potential proposed each route, and r²SCAN and HSE06 each relaxed its ends and its elastic band, unless a member's note says otherwise. The other hybrids are single points on HSE06's path, and the other functionals on r²SCAN's. Each member has its own lowest route, so the partner atoms can differ, as well as what the series changes. A route has a start and an end. Each is this route's own local minimum, with the reactants or the products side by side, and their lowest form can lie well under it. Against 10 measured activation energies of H₂'s reaction with dangling bonds and of the H's loss, with zero-point terms, HSE06 was 0.35 eV off on average (16% of their size). That missed our marks, but beat predicting no change between like cases. The others' mean misses were: HISS 0.36 eV (17%), r²SCAN 0.39 eV (18%). At the Si and Ge of a channel, its barriers counted from H₂ in the gas were on average 0.33 eV too low (21%), and its energies to free an H atom 0.48 eV too high (18%). Some of the measured barriers count from H₂ dissolved in the oxide, which could move that first error by 0.1 eV (6%) either way. Those are all in Si, SiGe, SiC or SiO₂, and no other material's, passivant's or step's energy was checked. On SiO₂ on strained Si₀.₇₅Ge₀.₂₅(001): The disorder of so small a cell leaves a built-in field of about 0.5 V/nm in the film, in HSE06, which shifts its levels with depth. The alloy's order has two planes of pure Si and two of half Ge in turn, which a trend with depth will follow. The three planes beside interface 2 have no Ge."}, {"for": ["50%: a dangling bond on Si, backed by two Si and one Ge (a centre of the Pb family), with Si₀.₅Ge₀.₅"], "about": "Plane-wave PAW DFT, with waves that fade out about a cutoff of 510 eV and end at 561, the one k-point (¼, ¼, ¼) and 0.01 eV of Gaussian smearing. A learned potential proposed each route, and r²SCAN and HSE06 each relaxed its ends and its elastic band, unless a member's note says otherwise. The other hybrids are single points on HSE06's path, and the other functionals on r²SCAN's. Each member has its own lowest route, so the partner atoms can differ, as well as what the series changes. A route has a start and an end. Each is this route's own local minimum, with the reactants or the products side by side, and their lowest form can lie well under it. Against 10 measured activation energies of H₂'s reaction with dangling bonds and of the H's loss, with zero-point terms, HSE06 was 0.35 eV off on average (16% of their size). That missed our marks, but beat predicting no change between like cases. The others' mean misses were: HISS 0.36 eV (17%), r²SCAN 0.39 eV (18%). At the Si and Ge of a channel, its barriers counted from H₂ in the gas were on average 0.33 eV too low (21%), and its energies to free an H atom 0.48 eV too high (18%). Some of the measured barriers count from H₂ dissolved in the oxide, which could move that first error by 0.1 eV (6%) either way. Those are all in Si, SiGe, SiC or SiO₂, and no other material's, passivant's or step's energy was checked. On SiO₂ on strained Si₀.₅Ge₀.₅(001): The disorder of so small a cell leaves a built-in field of about 0.5 V/nm in the film, in HSE06, which shifts its levels with depth."}], "members": [{"member": "0%: a dangling bond on Si, backed by three Si (a centre of the Pb family), with Si", "HSE06": 2.74, "HISS": 2.89, "r²SCAN": 2.64, "r²SCAN+rVV10": 2.54, "RPBE": 2.83}, {"member": "25%: a dangling bond on Si, backed by two Si and one Ge (a centre of the Pb family), with Si₀.₇₅Ge₀.₂₅", "HSE06": 2.67, "HISS": 2.82, "r²SCAN": 2.57, "r²SCAN+rVV10": 2.47, "RPBE": 2.76}, {"member": "50%: a dangling bond on Si, backed by two Si and one Ge (a centre of the Pb family), with Si₀.₅Ge₀.₅", "note": "In r²SCAN another route's end, with the products placed otherwise, lies 0.09 eV under this one's, so the barrier from there is that much higher.", "HSE06": 2.64, "HISS": 2.8, "r²SCAN": 2.55, "r²SCAN+rVV10": 2.45, "RPBE": 2.74}], "agreement": {"margin": 0.05, "all methods": {"on_each_member's_sign": {"agree": 3, "disagree": 0}, "on_each_pair's_order": {"agree": 2, "disagree": 0, "too_close_to_tell": 1}}, "HISS against HSE06": {"on_each_member's_sign": {"agree": 3, "disagree": 0}, "on_each_pair's_order": {"agree": 2, "disagree": 0, "too_close_to_tell": 1}, "mean_difference": 0.153, "mean_absolute_difference_as_percent_of_the_mean_size": 5.7, "mean_absolute_difference_in_changes_between_members_as_percent_of_their_mean_size": 10.0}, "r²SCAN against HSE06": {"on_each_member's_sign": {"agree": 3, "disagree": 0}, "on_each_pair's_order": {"agree": 2, "disagree": 0, "too_close_to_tell": 1}, "mean_difference": -0.0967, "mean_absolute_difference_as_percent_of_the_mean_size": 3.6, "mean_absolute_difference_in_changes_between_members_as_percent_of_their_mean_size": 10.0}, "r²SCAN+rVV10 against HSE06": {"on_each_member's_sign": {"agree": 3, "disagree": 0}, "on_each_pair's_order": {"agree": 2, "disagree": 0, "too_close_to_tell": 1}, "mean_difference": -0.197, "mean_absolute_difference_as_percent_of_the_mean_size": 7.3, "mean_absolute_difference_in_changes_between_members_as_percent_of_their_mean_size": 10.0}, "RPBE against HSE06": {"on_each_member's_sign": {"agree": 3, "disagree": 0}, "on_each_pair's_order": {"agree": 2, "disagree": 0, "too_close_to_tell": 1}, "mean_difference": 0.0933, "mean_absolute_difference_as_percent_of_the_mean_size": 3.5, "mean_absolute_difference_in_changes_between_members_as_percent_of_their_mean_size": 10.0}}}]}